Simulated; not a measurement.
{"formula": "Sr5In4Al", "space_group": "P4/mmm", "property": "orbital make-up of the electronic states", "method": {"name": "r²SCAN, with Löwdin's projections of the states", "program": "our DFT code", "known_error": "In our tests on 61 crystals, our DFT code and VASP agreed within 0.05 eV on a centre and 1 point on a share nine times in ten, but another choice of orbitals often changes a share by 10 to 60% of itself, and typically moves a centre by 0.1 eV, or by 0.3 for an early metal's d and 0.7 for a metal's p."}, "notes": ["Our DFT code projects the states on free atoms' orbitals, made orthogonal by Löwdin's method, and our own script averages over energy, so counts and shares are approximate.", "A shell's centre is the mean energy of the middle 80% of its filled states, over all its element's atoms, and its marks are the means around their 10% and 90% points. Its count includes its share of the bonds, so a formally empty shell has one too.", "Energies are from the Fermi level, and states are counted down to −17 eV. A shell may have gaps between its marks, so its centre is a mean and needn't be a level. Weight in a distant band can pull a mark far out, and the centre too.", "Densities of states are of both spins, and are converged to about 5%, except beside narrow peaks and in dips. Those at the Fermi level are averaged over about 0.1 eV, so beside a steep edge they take in its tail.", "The rest of the states lies in shells that aren't named, such as most elements' outer s, or in no orbital, as between the atoms. Most metals' empty p shells aren't projected on, so their neighbours' counts and shares take in part of that weight.", "The empty d shell of Sr is projected on for the shares, and not for the counts.", "The d shell of Sr is wide enough to take in part of the neighbours' states, so its weight at the Fermi level can be too high.", "These states are calculated without spin–orbit coupling, which would split In 5p."], "structure": {"cell": {"a": 4.035, "c": 20.179}, "sites": [["Sr", "1a", 0, 0, 0], ["Sr", "2g", 0, 0, 0.2025], ["Sr", "2g", 0, 0, 0.4042], ["In", "2h", 0.5, 0.5, 0.101], ["In", "2h", 0.5, 0.5, 0.304], ["Al", "1d", 0.5, 0.5, 0.5]], "relaxed_in": "r²SCAN", "starting_structure": "a calculated one from the Alexandria database"}, "values": {"filled_shells": {"In 5s": {"electrons_per_atom": 1.6, "centre_eV": -5.17, "lower_mark_eV": -6.2, "upper_mark_eV": -3.0}, "In 5p": {"electrons_per_atom": 2.6, "centre_eV": -1.21, "lower_mark_eV": -3.3, "upper_mark_eV": -0.3}, "Al 3p": {"electrons_per_atom": 2.6, "centre_eV": -1.13, "lower_mark_eV": -3.0, "upper_mark_eV": -0.3}}, "states_at_the_fermi_level_per_eV_per_atom": 0.51, "mean_states_per_eV_per_atom_in_ranges_from_the_fermi_level": {"−1.5 to 0 eV": 0.75, "−0.3 to 0 eV": 0.55, "0 to 0.3 eV": 0.5, "0 to 1.5 eV": 0.51}, "shares_at_the_fermi_level_percent": {"In 5p": 44, "Sr 4d": 36, "Al 3p": 11, "In 5s": 3, "the rest": 5}, "states_at_the_fermi_level_per_eV_per_atom_of_its_element": {"Sr 4d": 0.37, "In 5s": 0.043, "In 5p": 0.57, "Al 3p": 0.58}}, "ground_state": {"method": "r²SCAN", "program": "our DFT code", "energy_above_hull_meV_per_atom": 56, "magnetic_order": "none"}, "notes_on_the_results": {"notes": ["Within 1.5 eV of the Fermi level the density of states, per eV and atom and averaged over about 0.1 eV, is highest (1.11) at −1.25 eV. It stays above half of that from −1.58 to −0.18 eV, which reaches beyond those 1.5 eV. Within 1.5 eV of the Fermi level it is lowest (0.47) at +0.35 eV."]}, "run_times": {"this_property": ["Our DFT code, r²SCAN single point with density of states, 2 runs (10 atoms, 243 k-points, 1,024-point k-mesh for the density of states): 35 to 47 s each on 16 vCPUs (Intel Xeon).", "Of these, the runs added for the analysis of the shells (methods run: r²SCAN) used 13 vCPU-minutes.", "Of these, the runs added for the analysis of the Fermi level (methods run: r²SCAN) used 9.3 vCPU-minutes.", "A calculation may also rest on runs that weren't added for it."]}}